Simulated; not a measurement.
{"formula": "Ca2(Se2O5)(SeO3)", "space_group": "P-1", "property": "lattice thermal conductivity", "of": {"temperature_K": 600}, "method": {"name": "the phonons' Boltzmann equation with three-phonon, four-phonon and isotope scattering, and wave-like tunnelling between branches, on forces from r²SCAN", "program": "The DFT code, phono3py 4.13 and FourPhonon 1.3, with our own scripts for the force constants", "known_error": "In our test of r²SCAN near 300 K on 7 crystals with such strongly damped phonons, it was typically a factor of 1.4 from the measured value, and mostly too low."}, "notes": ["The crystal is taken as perfectly ordered, and any mixing of its elements on one kind of site, as in a solid solution, would usually lower the conductivity, and greatly if their masses differ widely.", "The conductivity is a mean over directions, for the perfect lattice as it is at 0 K, whether or not that survives to this temperature.", "The force constants were fitted to the forces in 142 randomly displaced supercells, with Born charges found by perturbation theory with r²SCAN.", "The strongest bonds set the cubic forces' share, which says little of a loosely held atom.", "The carriers' medians are weighted by the heat that each mode carries, and that of the free path needn't be the product of the other two. These medians follow whichever modes still carry the heat, so more scattering can raise them.", "Branches are counted from the lowest at each wavevector.", "The phonons' mesh has 225 wavevectors, and a listed mode's share of the heat is that of all its equivalent wavevectors together. The modes nearest Γ also stand for the longer waves that the mesh misses, so their shares, and those of the lowest frequencies, depend on the mesh. The four-phonon rates are sampled at random, so the lifetime and share of a mode that is scattered mostly that way can be far off.", "Tunnelling between branches is in the conductivity, and is left out of the shares of the heat and of the medians.", "The grains' walls are taken to scatter every phonon. The values by axis within one grain have the bulk crystal's tunnelling.", "An element's sites are numbered in the order in which the structure lists them.", "Wavevectors q are in the reciprocal axes of the conventional cell.", "The remaining notes are on the crystal's structure and ground state.", "The gap in r²SCAN is typically 20 to 30% too narrow, by our tests."], "caution": "Some of these results are doubtful; see the notes after them.", "structure": {"cell": {"a": 5.521, "b": 8.255, "c": 8.725, "alpha": 92.8, "beta": 95.91, "gamma": 97.33}, "sites": [["Ca", "2i", 0.2079, 0.3392, 0.0381], ["Ca", "2i", 0.258, 0.5442, 0.6525], ["Se", "2i", 0.225, 0.1774, 0.4207], ["Se", "2i", 0.2734, 0.9435, 0.8177], ["Se", "2i", 0.3242, 0.6899, 0.2396], ["O", "2i", 0.0054, 0.0222, 0.3112], ["O", "2i", 0.0484, 0.3147, 0.4782], ["O", "2i", 0.0484, 0.5733, 0.1788], ["O", "2i", 0.1819, 0.7547, 0.8702], ["O", "2i", 0.2486, 0.0731, 0.9628], ["O", "2i", 0.3674, 0.2668, 0.2798], ["O", "2i", 0.4114, 0.6267, 0.4159], ["O", "2i", 0.4903, 0.4178, 0.86]], "relaxed_in": "r²SCAN", "starting_structure": "a calculated one from the Materials Project"}, "values": {"conductivity_W_per_m_K": 0.94, "conductivity_by_axis_W_per_m_K": {"a": 1.1, "b": 0.74, "c": 0.99}, "principal_conductivities_W_per_m_K": [0.7, 1.0, 1.1], "isotopically_pure_conductivity_W_per_m_K": 0.94, "conductivity_in_100_nm_grains_W_per_m_K": 0.89, "conductivity_by_axis_within_one_100_nm_grain_W_per_m_K": {"a": 0.98, "b": 0.7, "c": 0.93}, "frequency_below_which_heat_is_carried_in_100_nm_grains_cm-1": {"50%": 42, "90%": 262}, "percent_of_heat_by_the_lowest_three_branches_in_100_nm_grains": 64, "lattice_thermal_diffusivity_mm2_per_s": 0.37, "isochoric_heat_capacity_MJ_per_m3_K": 2.54, "heat_carriers": {"median_free_path_nm": 7.4, "median_speed_km_per_s": 2.1, "median_lifetime_ps": 3.0, "percent_of_heat_capacity_that_carries_half_the_heat": 0.49}, "frequency_below_which_heat_is_carried_cm-1": {"50%": 39, "90%": 230}, "percent_of_heat_by_frequency_cm-1": {"0 to 100": 79, "100 to 200": 10, "200 to 300": 3, "300 to 400": 1, "400 to 500": 1, "500 to 600": 2, "600 to 700": 0, "over 700": 5}, "percent_of_heat_by_branch": {"1": 25, "2": 22, "3": 21, "4": 3, "5": 2, "6": 2, "7 to 78": 24}, "modes_that_carry_the_most_heat": [{"branch": 3, "at": "q = (1/9, 0, 0)", "equivalent_wavevectors": 2, "frequency_cm-1": 32, "speed_km_per_s": 4.4, "lifetime_ps": 7.2, "percent_of_heat": 4.2}, {"branch": 1, "at": "q = (1/9, 0, 0)", "equivalent_wavevectors": 2, "frequency_cm-1": 16, "speed_km_per_s": 2.4, "lifetime_ps": 22, "percent_of_heat": 3.7}, {"branch": 3, "at": "q = (0, 0, 1/5)", "equivalent_wavevectors": 2, "frequency_cm-1": 35, "speed_km_per_s": 3.9, "lifetime_ps": 6.2, "percent_of_heat": 3.5}, {"branch": 2, "at": "q = (0, 0, 1/5)", "equivalent_wavevectors": 2, "frequency_cm-1": 23, "speed_km_per_s": 2.9, "lifetime_ps": 9.2, "percent_of_heat": 2.9}, {"branch": 2, "at": "q = (0, 1/5, 0)", "equivalent_wavevectors": 2, "frequency_cm-1": 21, "speed_km_per_s": 2.6, "lifetime_ps": 10, "percent_of_heat": 2.7}, {"branch": 3, "at": "q = (1/9, −1/5, 0)", "equivalent_wavevectors": 2, "frequency_cm-1": 39, "speed_km_per_s": 4.1, "lifetime_ps": 4.4, "percent_of_heat": 2.5}, {"branch": 2, "at": "q = (0, 1/5, −1/5)", "equivalent_wavevectors": 2, "frequency_cm-1": 28, "speed_km_per_s": 2.8, "lifetime_ps": 6.9, "percent_of_heat": 1.8}, {"branch": 3, "at": "q = (0, 1/5, −1/5)", "equivalent_wavevectors": 2, "frequency_cm-1": 41, "speed_km_per_s": 3.7, "lifetime_ps": 3.9, "percent_of_heat": 1.8}], "heat_capacity_weighted_anharmonic_linewidth_percent_of_frequency": 7.7, "cubic_forces_at_classical_thermal_displacements_percent_of_harmonic": 22, "four_phonon_percent_of_heat_carrying_phonons_scattering": 26, "tunnelling_percent_of_conductivity": 48}, "ground_state": {"method": "r²SCAN", "program": "dft", "energy_above_hull_meV_per_atom": 0, "magnetic_order": "none"}, "notes_on_the_results": {"notes": ["The direction of the lowest principal value lies 19° from b.", "The conductivity would be 24% higher without four-phonon scattering, and unchanged in the relaxation-time approximation.", "Our own correction for the longest sound waves, which phono3py's mesh samples poorly, gives 9% of the conductivity.", "Tunnelling isn't calculated again for the mean values without four-phonon scattering, with one isotope of each element and in grains, but is held at 0.45 W/(m K).", "By the fitted force constants, the lowest optical mode at Γ is 57 cm⁻¹, with 61% of its kinetic energy on Se (34% on Se2 and 20% on Se3) and 32% on O (17% on O5); and the lowest mode of the waves that double the cell, at q = (0, 1/2, 0), is 25 cm⁻¹, with 54% of its kinetic energy on Se (23% on Se3 and 16% on Se1), 27% on O and 19% on Ca (11% on Ca2). Under 40 cm⁻¹ the fit can be off by tens of cm⁻¹, and can hide a weak instability.", "At 600 K its phonons are strongly damped. Heat then also shifts their frequencies, which is left out, and can change the value by a third or more.", "A separate calculation of its harmonic spectrum, by frozen waves, found no imaginary mode at its own wavevectors."]}, "run_times": {"this_property": ["Drawing of randomly displaced supercells: 4 s on 4 vCPUs (Intel Xeon).", "r²SCAN single point, 146 runs: from 9 s (78 atoms, 3 k-points) to 44 s (130 atoms, 6 k-points) on 16 vCPUs (AMD EPYC), summing to 51 min.", "r²SCAN DFPT permittivity and Born charges with their ground state (26 atoms, 24 k-points, further k-points of its own for the field's response): 26 s on 16 vCPUs (AMD EPYC).", "phono3py and FourPhonon, phonon Boltzmann transport with three-phonon scattering and randomly sampled four-phonon processes, after a fit of force constants to given forces (26 atoms, 225 three-phonon q-points): 21 min on 16 vCPUs (AMD EPYC).", "Together these used 19 vCPU-hours."]}}